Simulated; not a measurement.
{"formula": "TlPuBr6", "space_group": "R-3", "property": "magnetic ground state among collinear orders", "method": {"name": "r²SCAN+rVV10", "program": "dft", "known_error": "On compounds of Ce, Yb and the actinides in our tests, it told rightly whether a magnet has a net moment or is an antiferromagnet in 29 of 41, and gave moments to 30 of 43 that have no magnetic order."}, "notes": ["The moments are spins alone, and a site's is that within a sphere whose radius is about 0.4 of its atom's shortest bond.", "The values with spin–orbit coupling rest on a further run, with no atom moved and the spins started along c. All the others leave it out. A small change in an actinide's spin doesn't show that the coupling matters little.", "A partly filled 5f shell has several states in r²SCAN, and a calculation can end in one that is up to 0.1 eV per atom above the lowest, with another gap and another ranking of the magnetic orders. An order of the 5f electrons can distort a crystal far more here than it really does: in our tests it strained a cubic one by 3.5%.", "The moments on plutonium are the spins alone, without the orbital moment, which opposes the spin and is usually as large or larger. The real moments on plutonium, and their order, may be quite different, or they may vanish.", "r²SCAN puts the filled 5f levels of plutonium too high and the empty ones too low, so the real gap may be much wider than r²SCAN's, as it was by 1.5 to 2 eV in our tests of three dioxides."], "caution": "Some of these results are doubtful; see the notes after them.", "values": {"magnetic_order": "antiferromagnetic", "kind_of_order_is_decided_in_this_method": true, "net_moment_μB_per_formula_unit": 0.0, "site_moments_μB": {"Pu": [3.51, -3.51], "Br": [0.09, -0.09]}, "with_spin_orbit": {"sizes_of_spin_moments_μB": {"Pu": 3.26}}, "without_it_on_the_same_k_points": {"sizes_of_spin_moments_μB": {"Pu": 3.51}}, "list_of_orders": [{"order": "the ground state's order (spins opposed in all of the Pu–Pu pairs at 6.54 Å)", "energy_meV_per_magnetic_atom": -2.1}, {"order": "spins opposed in 2/3 of the Pu–Pu pairs at 6.54 Å", "energy_meV_per_magnetic_atom": -0.4}, {"order": "parallel spins", "energy_meV_per_magnetic_atom": 0}, {"order": "spins opposed in 1/3 of the Pu–Pu pairs at 6.54 Å", "energy_meV_per_magnetic_atom": 0.0}]}, "structure": {"cell": {"a": 10.087, "c": 8.939}, "sites": [["Tl", "3a", 0, 0, 0], ["Pu", "3b", 0, 0, 0.5], ["Br", "18f", 0.0542, 0.2353, 0.6777]], "relaxed_in": "r²SCAN+rVV10", "starting_structure": "a calculated one from the Alexandria database"}, "ground_state": {"method": "r²SCAN+rVV10", "program": "dft", "energy_above_hull_meV_per_atom": 85}, "notes_on_the_results": {"notes": ["By their coarse meshes of k-points, the list's energies can be several meV off.", "The crystal's relaxation began in space group C2/m with 8 atoms in the primitive cell, and didn't keep that symmetry, though it ended within 0.03 Å of some that it had lacked.", "Spins are opposed in all of the Pu–Pu pairs at 6.54 Å and in none at 8.33 Å. The spins form alternating (001) layers, 3.0 Å apart. With its spins parallel, the net moment is 3.00 μB per formula unit, which counts the spin outside the spheres too.", "This is the lowest state found from 18 collinear starts. The list's distances and energies, per Pu, are from rougher runs with fewer k-points, on one structure close to the final one. With the two compared states relaxed and with the full k-points, this state lies 2.2 meV per Pu below parallel spins.", "Parallel spins end 211 meV per Pu lower from a later start than from their first one, which may come from another structure, other moments or another filling of the orbitals. Much of that gain may come from another filling of the f orbitals, and not from the atoms' moves."]}}